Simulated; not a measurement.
{"material": "amorphous Zn₄₉Si₃₀In₂₁ oxide", "nominal_atomic_percent": {"In": 8.73, "O": 58.42, "Si": 12.47, "Zn": 20.37}, "how_its_cells_were_made": "The learned potential PET-MAD-S 1.6 cooled 6 melts of about 98 atoms (starting temperature 3400 to 4000 K) at 75 to 88 K/ps, with its pressure corrected to DFT's, to 45% of their starting temperature, and then to 300 K in a few ps. VASP, in r²SCAN+rVV10 without spin, then relaxed each glass's atoms and volume at 0 K. Springs kept the hot anions from pairing. So fast a quench leaves more disorder than a real glass has, and the composition may really crystallise or unmix.", "cell": "Number 2 of 6. One cell's values scatter about the glass's.", "atoms_in_the_cell": {"In": 10, "O": 59, "Si": 12, "Zn": 20}, "structure": {"method": "A learned potential's quench, last relaxed in r²SCAN+rVV10 by our DFT code.", "cubic_cell_side_angstrom": 10.91, "positions_angstrom": {"In": [[3.98, 0.16, 5.75], [6.21, 3.21, 6.15], [5.61, 0.27, 8.8], [1.98, 2.46, 8.36], [9.92, 0.94, 8.68], [6.06, 8.53, 3.93], [7.11, 5.53, 8.17], [10.04, 6.67, 8.75], [7.38, 10.79, 5.95], [9.48, 9.67, 3.02]], "O": [[0.06, 5.78, 10.47], [8.46, 9.2, 1.17], [9.26, 0.16, 6.86], [2.12, 9.33, 2.11], [3.1, 9.82, 7.15], [4.69, 5.13, 0.18], [2.86, 6.38, 5.67], [10.82, 2.33, 5.27], [6.29, 4.55, 2.38], [6.49, 9.93, 10.28], [1.11, 0.4, 8.38], [4.13, 2.27, 1.97], [4.49, 7.68, 0.38], [5.75, 1.21, 6.67], [7.38, 3.59, 0.08], [8.34, 2.89, 2.48], [0.55, 2.47, 2.57], [10.17, 2.52, 0.14], [10.19, 4.41, 3.81], [5.4, 10.48, 4.27], [8.7, 5.27, 1.35], [8.24, 6.07, 4.45], [5.76, 5.22, 6.65], [10.83, 2.76, 8.32], [6.48, 9.75, 7.52], [6.64, 7.51, 2.23], [0.1, 8.56, 0.27], [2.74, 1.83, 6.27], [8.3, 3.8, 5.85], [2.78, 0.34, 3.8], [8.52, 0.66, 4.21], [5.53, 1.94, 10.23], [0.82, 7.18, 7.75], [3.61, 6.43, 8.95], [9.69, 0.54, 1.85], [2.53, 8.75, 4.61], [3.57, 0.83, 8.86], [7.89, 1.41, 9.47], [8.25, 7.21, 7.5], [8.97, 4.86, 8.83], [0.36, 10.21, 4.08], [9.61, 10.5, 10.16], [6.92, 0.71, 2.01], [6.64, 3.46, 8.38], [4.08, 7.09, 3.26], [2.45, 4.21, 6.98], [1.27, 0.87, 0.85], [1.94, 6.08, 1.42], [7.99, 9.04, 4.64], [4.32, 3.57, 5.05], [2.48, 9.41, 9.68], [2.54, 3.44, 10.09], [6.18, 6.82, 9.55], [1.86, 3.73, 4.37], [10.12, 7.67, 2.84], [6.42, 2.2, 4.1], [8.81, 7.96, 9.86], [10.25, 5.39, 6.19], [4.95, 7.94, 5.53]], "Si": [[4.71, 6.48, 10.18], [2.83, 3.32, 5.63], [3.58, 7.51, 4.79], [9.52, 9.04, 10.83], [0.35, 3.2, 4.02], [1.9, 9.87, 3.63], [6.9, 2.66, 9.75], [2.53, 10.54, 8.48], [7.66, 1.59, 3.19], [9.2, 4.9, 5.01], [10.75, 1.59, 1.28], [7.66, 4.08, 1.61]], "Zn": [[0.18, 6.86, 1.37], [6.42, 8.55, 0.62], [5.11, 0.75, 2.78], [7.88, 0.25, 0.32], [4.2, 3.12, 0.07], [1.43, 9.95, 0.34], [9.68, 3.75, 7.31], [1.82, 5.0, 10.79], [5.03, 3.42, 3.28], [5.22, 6.1, 1.93], [2.95, 7.63, 1.68], [9.74, 4.29, 10.6], [1.16, 5.91, 6.34], [8.48, 6.76, 2.57], [2.25, 7.79, 8.73], [4.0, 5.64, 7.13], [10.39, 0.53, 5.38], [2.38, 1.6, 2.29], [7.27, 8.56, 8.75], [8.34, 7.53, 5.71]]}}, "density": {"method": "The volume that VASP's r²SCAN+rVV10 gave after the learned potential's quench.", "known_error": "It was 4% from the measured density (root mean square) in 45 oxide glasses and dense films.", "g_per_cm3": 4.78}, "thermal_conductivity": {"method": "Calculated by the harmonic theory of Allen and Feldman, in r²SCAN+rVV10 without spin, by our plane-wave PAW DFT code. That relaxed the cell's atoms again at its volume, to 0.003 eV/Å, and found its force constants by perturbation theory, at 500 eV and Γ. They were interpolated to 4×4×4 wavevectors, with the long-ranged forces of the Born charges. A mode's diffusivity sums its couplings to the others by the heat flux, and we gave that sum's delta function a Gaussian's standard deviation of 1.1 meV, which is four spacings of the lower half of the modes. The modes have Bose–Einstein statistics, and the structure is frozen at every temperature. Anharmonicity, the long free paths of sound waves, any electrons' heat and a film's interfaces are left out.", "known_error": "It usually reads low, and it failed its check on films. For about 55 bulk oxide glasses at room temperature, it gave a median 0.8 of the measured value, and 0.65 to 1.1 for eight in ten. About a quarter of those were measured as diffusivities, which we multiplied by our own heat capacities. For 19 oxide and nitride films the median was 0.8 too, but that range was 0.5 to 1.6, and it predicted the changes between one laboratory's films no better than assuming none. In–Zn and In–Ga–Zn oxides read 0.45 to 0.75, and no oxide of Hf or Zr could be checked. Other temperatures are nearly unchecked, and the cold values can be much lower still, as Si₃N₄'s was at 100 K.", "at_300_k_w_per_m_k": 0.657, "along_x_y_and_z_at_300_k_w_per_m_k": [0.679, 0.643, 0.65], "by_temperature_w_per_m_k": {"100 K": 0.412, "150 K": 0.515, "200 K": 0.581, "250 K": 0.625, "300 K": 0.657, "400 K": 0.698, "500 K": 0.721, "600 K": 0.736}}, "dielectric_response": {"method": "Perturbation theory in r²SCAN+rVV10 by our DFT code, on a shifted 2×2×2 mesh, with the ions' part from the harmonic modes at Γ. One soft mode can dominate that part in a cell.", "known_error": "These weren't themselves checked against measurements. In 356 oxide cells both constants were a median 2% above those of a method in VASP, whose static constant erred by about 25% against measured oxides. That one was 1.6 to 1.8 times too high for five of nine films with much La or Zr, and only 0.4 to 0.6 of the four highest measured constants, those of Nb₂O₅, SrTa₂O₆, LaLuO₃ and a bismuth borate.", "electronic_dielectric_constant": 3.39, "static_dielectric_constant": 10.5, "mean_born_charges_e": {"In": 3.15, "O": -1.88, "Si": 3.17, "Zn": 2.08}}, "run_times": ["r²SCAN+rVV10 relaxation, perturbation theory with a field and Allen–Feldman sums in our DFT code (101 atoms): 779 s on 16 vCPUs (AMD EPYC)."]}